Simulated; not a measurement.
{"formula": "Hf2Co2Cu", "space_group": "Immm", "property": "Bader charges", "method": {"name": "r²SCAN, with Bader's analysis of the density", "program": "our DFT code", "known_error": "In our tests on over 100 crystals, our DFT code's and VASP's mean charges of an element differed by 0.01 e in the median, and by about 0.3 e at most, in perchlorates, where our DFT code's match a calculation with all the electrons."}, "notes": ["A Bader charge is not an oxidation state: in a salt it's usually smaller, and in an alloy it also counts how the atoms share the space.", "Our own script averages the atoms' charges, and gives any maximum of the density on a bond between two like atoms of a non-metal or metalloid to those atoms.", "Electrons between the atoms, as in an electride, count as an atom's unless the density has a maximum there.", "The values leave out spin–orbit coupling.", "The remaining notes are on the crystal's structure and ground state.", "r²SCAN puts the magnetic metals Cr, Fe and Co too low in energy beside many of their compounds, so one that has been made can seem unstable, most of all where that element is among its competing phases.", "r²SCAN can give a metal moments that are too large, or that the real one lacks, and can choose the wrong order."], "structure": {"cell": {"a": 4.028, "b": 5.079, "c": 7.352}, "sites": [["Hf", "4i", 0, 0, 0.2896], ["Co", "4g", 0, 0.2836, 0], ["Cu", "2b", 0, 0.5, 0.5]], "relaxed_in": "r²SCAN", "starting_structure": "a calculated one from the Alexandria database"}, "values": {"mean_charges_e": {"Hf": 1.46, "Co": -1.16, "Cu": -0.58}, "mean_basin_volumes_Å3": {"Hf": 14.3, "Co": 15.9, "Cu": 14.7}}, "ground_state": {"method": "r²SCAN", "program": "our DFT code", "energy_above_hull_meV_per_atom": 118, "magnetic_order": "antiferromagnetic"}, "run_times": {"this_property": ["Our DFT code, r²SCAN single point with Bader charges (10 atoms, 576 k-points, spin-polarised): 50 s on 16 vCPUs (AMD EPYC)."]}}